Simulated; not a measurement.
{"formula": "TiSn2O4", "space_group": "P4_2/mbc", "property": "point defect", "of": {"defect": "interstitial Sn"}, "method": {"name": "HSE06 supercell at one k-point, with the atoms held where r²SCAN left them after a search in PBEsol, and corrected for its size", "program": "VASP 6.6.1, with our DFT code for the band gap and the permittivities, and pydefect 0.10.1 for the correction", "known_error": "This sort of defect wasn't checked systematically, but donors' levels deeper than 0.1 eV were 0.3 eV from measured ones on average, and anion vacancies' 0.5 eV."}, "notes": ["Charges from +4 to 0 were calculated, in a supercell of 56 atoms whose images lie 10.4 Å apart. There, at one mean-value k-point, away from Γ, VASP relaxed 20 defect structures with PBEsol, and then, with r²SCAN, the best at each charge that the defect held. A relaxation stops, often at its first step in the second functional, once it is predicted to gain under 4 meV more in the first or 8 meV in the second, and that gain is counted. One that runs out of steps may have up to 50 meV left. The size correction (after Kumagai and Oba) uses a static permittivity of 22 to over 200 by axis.", "Only its likeliest places were calculated, so a lower one may have been missed. Only the nearest neighbours are listed, so longer bonds may be left out.", "The remaining notes are on the crystal's structure and ground state.", "The gap in r²SCAN is typically 20 to 30% too narrow, by our tests."], "caution": "Some of these results are doubtful; see the notes after them.", "values": {"host_band_gap_eV": 1.96, "stable_charges": [4, 2, 0], "further_charges_may_be_stable": true, "transition_levels": [{"charges": "+4/+2", "above_valence_band_eV": 0.86, "below_conduction_band_eV": 1.09}, {"charges": "+2/0", "above_valence_band_eV": 1.53, "below_conduction_band_eV": 0.43}]}, "structure": {"cell": {"a": 8.535, "c": 5.922}, "sites": [["Ti", "4d", 0, 0.5, 0.25], ["Sn", "8h", 0.148, 0.1633, 0], ["O", "8g", 0.3366, 0.8366, 0.25], ["O", "8h", 0.0979, 0.6191, 0]], "relaxed_in": "r²SCAN", "starting_structure": "a calculated one from the Materials Project"}, "ground_state": {"method": "r²SCAN", "program": "our DFT code", "energy_above_hull_meV_per_atom": 23, "magnetic_order": "none"}, "notes_on_the_results": {"notes": ["VASP then ran HSE06 on five of the defect's structures and on the perfect cell, with the atoms held. Those are the states that were stable in r²SCAN or might become so, and the hybrid hasn't tested any other charge. The valence-band top is the perfect cell's highest level, moved by r²SCAN's step from its k-point to the true top, and the gap of 2.0 eV is HSE06's by our DFT code. These values leave out spin–orbit coupling, which hardly changes the ground state's gap.", "As the Fermi level rises through the gap, the defect's charge goes from +4 to +2, then 0. (+4/+2) lies 0.86 eV above the valence-band top and 1.09 eV below the conduction-band bottom. It takes more than one electron at once (negative U), and there the charge +3 lies 0.15 eV higher. (+2/0) lies 1.53 eV above the valence-band top and 0.43 eV below the conduction-band bottom. It takes more than one electron at once (negative U), and there the charge +1 lies 0.35 eV higher. No negative state was found to be stable in the gap.", "Counting from the valence-band top, the study from r²SCAN's energies, in the same gap, has (+4/+2) at 0.79 eV; (+2/0) unsettled at 1.48 eV.", "At a charge of +2, it has 3 O at 2.05 to 2.25 Å, and one Sn atom has moved 1.6 Å away from it. At a charge of 0, it has 4 O at 2.23 to 2.63 Å, and 2 Sn atoms have moved 1.0 to 1.2 Å away from it. At a charge of +4, it has 3 O at 2.07 to 2.17 Å.", "No run was made at a negative charge, since the search stops where PBEsol shows no level of the defect's own for more electrons, so such a state isn't ruled out."]}, "run_times": {"this_property": ["Our DFT code, r²SCAN single point (28 atoms, 24 k-points): 16 s on 4 vCPUs (Intel Xeon 6975P-C).", "Our DFT code, HSE06 single point with band energies (28 atoms, 54 k-points, bands at 1 k-point): 4.2 min on 16 vCPUs (AMD EPYC).", "Our DFT code, r²SCAN single point with band energies (28 atoms, 54 k-points, bands at 4 k-points): 20 s on 4 vCPUs (AMD EPYC).", "Our DFT code, r²SCAN DFPT Γ-point phonons, permittivity and Born charges with their ground state (28 atoms, 54 k-points, further k-points of its own for the field's response): 3.7 min on 16 vCPUs (AMD EPYC).", "Our DFT code, r²SCAN DFPT Γ-point phonons with their ground state (28 atoms, 192 k-points): 12 min on 16 vCPUs (Intel Xeon).", "pydefect, finite-size charge corrections, 22 runs: 2 to 3 s each on 4 vCPUs (AMD EPYC), summing to 52 s.", "Its runs, timed or not, include those on the perfect crystal, and the semilocal search for the defect's structures."]}}